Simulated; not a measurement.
{"formula": "PtCu2Zn", "space_group": "Pmmn", "property": "optical response and colour of a metal", "method": {"name": "r²SCAN", "program": "dft", "known_error": "In our tests on 21 metals, its reflectance near 633 nm missed the measured one by 4 percentage points in the median, but by 19 to 28 in copper, TiN and AuAl₂, and in an earlier test by 38 in VN."}, "notes": ["The spectrum is that of independent particles, without local fields or spin–orbit coupling. The free electrons' damping isn't calculated, but taken as 0.1 eV. The transitions between bands are smeared by 0.1 eV, and their lifetimes, which would smooth peaks and dips, are left out.", "A reflectance is a flat surface's at normal incidence, and the colour is that of its mirror reflection in daylight. They and ε are means over polarisations. The film is free-standing and has that mean ε, and the sunlight is AM1.5G. The sphere is far smaller than the wavelength, and a value for a range is a mean over photon energy.", "r²SCAN puts the filled d bands of Cu too high, so any transitions from them begin too low, in a true metal by some tenths of an eV.", "The lowest plasmon is taken as the first energy at which ε₁ rises through zero with an ε₂ under 2, or under 5 if that zero is sharp. The strongest peak of energy loss can lie far higher. Over 8 eV ε₁ often grazes zero, so the plasmon can be many eV wide, and another zero could have counted. Its energy hasn't been tested against measurement."], "caution": "The crystal's structure or ground state is in some doubt; see the notes after the results.", "values": {"unscreened_plasma_energy_of_free_electrons_eV": 6.46, "least_unscreened_plasma_energy_over_polarisations_eV": 6.22, "polarisation_of_plasmon_and_onset": "none, as they are those of the mean ε", "lowest_plasmon_eV": 13.2, "interband_onset_eV": null, "reflectance_percent": {"450 nm": 56, "550 nm": 63, "633 nm": 64, "650 nm": 64}, "permittivity_at_633_nm": {"ε1": -8.9, "ε2": 18}, "interband_ε2": {"0.5 eV": 99, "0.75 eV": 50, "1 eV": 23, "1.25 eV": 16, "1.5 eV": 14, "2 eV": 17, "3 eV": 9.1, "5 eV": 6.3}, "plasmonic_quality_−ε1/ε2_at_633_nm": 0.5, "colour_CIELAB": {"L*": 83, "a*": 0, "b*": 6, "C*": 6}, "sunlight_absorbed_by_an_opaque_piece_percent": 29, "daylight_through_a_10_nm_film_percent": 28, "width_of_hyperbolic_range_eV": 0.0, "absorption_of_a_small_sphere_in_water_um2_per_um3": {"400 to 700 nm": 21, "700 to 1350 nm": 4.5}, "mean_interband_ε2_from_800_to_2500_nm": 34}, "structure": {"origin_choice": 2, "cell": {"a": 4.279, "b": 5.214, "c": 4.636}, "sites": [["Pt", "2a", 0.25, 0.25, 0.1639], ["Cu", "4e", 0.25, 0.5008, 0.6574], ["Zn", "2b", 0.25, 0.75, 0.1672]], "relaxed_in": "r²SCAN", "starting_structure": "a calculated one from the Open Quantum Materials Database"}, "ground_state": {"method": "r²SCAN", "program": "dft", "energy_above_hull_meV_per_atom": 54, "magnetic_order": "none"}, "notes_on_the_results": {"notes": ["The free electrons' plasma energy is 6.46 eV (6.7 along a, 6.5 along b and 6.2 along c). The mean ε₁ first rises through zero at 7.13 eV, but with an ε₂ of 3.5 that is too damped to count as a plasmon. With such a loss a zero counts only if its width is under a fifth of its energy, and this one's width is 5.20 eV. The lowest zero that is sharp, or has little loss, is the plasmon at 13.20 eV.", "The mean ε₂ of the transitions between bands is already over 1 at 0.3 eV, the lowest energy that is looked at, so no onset is given. A clear window, in which it stays under 1 just above the plasmon, is looked for only where the plasmon lies under 5 eV.", "At 633 nm, depending on the polarisation, it reflects 68% along a, 59% along b and 65% along c, a contrast of 9 points.", "The absorption of a small sphere of it in water has no strong, clear peak between 0.5 and 5 eV, but rises to 65 μm² per μm³ by 5 eV. The sphere's plasmon needs ε₁ near −3.5 and a small ε₂.", "From 4.67 eV to 5.44 eV, ε₁ is negative for one polarisation and positive for another, and that is the widest of several such stretches. But to count as hyperbolic it has to be larger in size than ε₂ in both, and no such range is 0.05 eV wide. Within that stretch it comes nearest at 5.05 eV, where ε is −0.37 + 6.2i along a, −1.2 + 6.7i along b and 1.1 + 6.2i along c.", "The remaining notes are on the crystal's structure and ground state.", "The crystal lies 54 meV per atom above another structure of this formula, one built by analogy in space group P4/mmm."]}, "run_times": {"this_property": ["r²SCAN single point with independent-particle optics (8 atoms, 560 k-points, 280-point k-mesh for the optics, 116 bands, k·p interpolation between the k-points): 1.8 min on 4 vCPUs (Intel Xeon)."]}}